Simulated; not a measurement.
{"formula": "Cr2ZnC", "space_group": "P6_3/mmc", "property": "relaxed structure and formation energy", "method": {"name": "r²SCAN", "program": "dft", "known_error": "On magnetic metals in our tests, it missed measured formation enthalpies by 0.08 eV per atom and volumes by 2% on average. Its competing phases and elements may have used any of our builds. Put on one zero, their energies agreed within 0.13 meV per atom in nine of ten, but about one magnetic run in fifty ended in another state."}, "notes": ["A learned potential took the relaxation's first steps, and DFT finished it. No distortion of lower symmetry was looked for, except any that an order of spins or orbitals brings, so the crystal may be unstable against one.", "The hull is built from a list of measured and predicted phases of these elements, in the same method. Most of those were relaxed by a learned potential and then loosely by DFT, which in a few left the potential's cell as it was.", "In our tests the cohesive energies of 22 transition metals missed by 0.4 eV per atom on average, and a compound carries its elements' errors in proportion.", "The states at the Fermi level are averaged over about 0.1 eV.", "Our list of phases has no other structure of this formula, so none was compared.", "r²SCAN puts the magnetic metals Cr, Fe and Co too low in energy beside many of their compounds, so one that has been made can seem unstable, most of all where that element is among its competing phases. In our tests, the formation energies of CoSb, Co₂P, Zr₂Co, HfCo₂, FeGe, FeSi and Cr₃Si lay about 0.1 to 0.2 eV per atom above measured ones, but those of Pt's alloys with Cr or Fe (CrPt₃, FePt, FePt₃ and Fe₃Pt) lay about as far below.", "r²SCAN can give a metal moments that are too large, or that the real one lacks, and can choose the wrong order."], "caution": "Some of these results are doubtful; see the notes after them.", "structure": {"cell": {"a": 2.847, "c": 12.877}, "sites": [["Cr", "4f", "1/3", "2/3", 0.5851], ["Zn", "2c", "1/3", "2/3", 0.25], ["C", "2a", 0, 0, 0]], "relaxed_in": "r²SCAN", "before_relaxation": {"source": "a calculated one from the Open Quantum Materials Database", "space_group": "P6_3/mmc", "cell": {"a": 2.843, "c": 12.755}, "sites": [["Cr", "4f", "1/3", "2/3", 0.5826], ["Zn", "2c", "1/3", "2/3", 0.25], ["C", "2a", 0, 0, 0]]}}, "values": {"formation_energy_eV_per_atom": 0.028, "energy_above_hull_meV_per_atom": 73, "cohesive_energy_eV_per_atom": 3.99, "band_gap_eV": 0.0, "states_at_fermi_level_per_eV_per_atom": 0.51, "unenhanced_sommerfeld_coefficient_mJ_per_K2_per_mol_of_atoms": 1.2, "density_g_per_cm3": 6.67, "volume_Å3_per_atom": 11.3, "magnetic_order": "antiferromagnetic", "kind_of_order_is_decided_in_this_method": true, "net_moment_μB_per_formula_unit": 0.0, "dimensions_of_bonding": 3, "is_polar": false, "nearest_neighbours_Å": {"Cr–C": 1.98, "Cr–Zn": 2.69}, "neighbours": {"Cr": "3 C at 1.98 Å, 3 Zn at 2.69 Å and 9 Cr (3 at 2.74 and 6 at 2.85 Å)", "Zn": "6 Cr at 2.69 Å and 6 Zn at 2.85 Å [anticuboctahedron]", "C": "6 Cr at 1.98 Å [CCr₆ octahedron]"}, "lowest_mixture_of_other_formulas": [{"formula": "Cr3C2", "space_group": "Pnma", "share_of_atoms": 0.625, "formation_energy_eV_per_atom": -0.004, "structure_is_from": "the Materials Project"}, {"formula": "CrZn2", "space_group": "P6_3/mmc", "share_of_atoms": 0.375, "formation_energy_eV_per_atom": -0.114, "structure_is_by_analogy": true}], "energy_above_that_mixture_meV_per_atom": 73}, "notes_on_the_results": {"notes": ["Through its 3 C, Cr shares edges with 3 Cr, and corners with 9 Cr (Cr–C–Cr 92 to 180°). That count leaves out Zn.", "The formation energy is relative to antiferromagnetic bcc Cr, hcp Zn and graphite.", "In its magnetic order, a distortion strains the crystal by up to 0.5% and shifts atoms by up to 0.05 Å, which is averaged out in the structure that is given."]}, "run_times": {"relaxation_and_ground_state": ["The learned potential PET-OMat, first guess at the structure, which DFT may not use (8 atoms): 13 s on 4 vCPUs (AMD EPYC).", "r²SCAN single point, 17 runs (8 atoms): from 7 s (441 k-points, light settings) to 32 s (1,156 k-points, spin-polarised) on 4 vCPUs, summing to 4.2 min.", "r²SCAN single point, 8 runs (16 atoms, spin-polarised): from 6 s (216 k-points, light settings) to 20 s (504 k-points) on 16 vCPUs (AMD EPYC), summing to 99 s.", "r²SCAN relaxation, 9 runs (spin-polarised): from 6 s (8 atoms, 507 k-points, 6 steps) to 34 s (16 atoms, 216 k-points, 7 steps) on 16 vCPUs, summing to 2.5 min.", "r²SCAN single point with band energies (16 atoms, 504 k-points, bands at 222 k-points, spin-polarised): 31 s on 16 vCPUs (AMD EPYC).", "Together these used 93 vCPU-minutes."]}}